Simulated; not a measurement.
{"formula": "NpSe2I2", "space_group": "C2/m", "property": "relaxed structure and formation energy", "method": {"name": "r²SCAN+rVV10", "program": "dft", "known_error": "On compounds of Pa to Cm in our tests, with or without rVV10, it missed over 50 measured formation enthalpies by 0.07 to 0.08 eV per atom and 147 volumes by 2.2% on average. Its competing phases and elements may have used any of our builds."}, "notes": ["The values with spin–orbit coupling rest on a further run, with no atom moved and the spins started along c. All the others leave it out. With Pa to Cm we haven't tested the coupling's effect on the formation energy against measurement, and it can differ much between functionals and between programs.", "In our tests the cohesive energies of Th to Cm missed by up to 1 eV per atom.", "A label such as Se1 counts that element's sites, in the structure's order.", "The formation energy is relative to α-Np, trigonal Se and solid I₂.", "A partly filled 5f shell has several states in r²SCAN, and a calculation can end in one that is up to 0.1 eV per atom above the lowest, with another gap and another ranking of the magnetic orders.", "The moments on neptunium are the spins alone, without the orbital moment, which opposes the spin and is usually as large or larger. The real moments on neptunium, and their order, may be quite different, or they may vanish.", "Neptunium has no stable isotope, so this crystal is radioactive.", "Its gap is called direct or indirect in the zone of the magnetic cell, which is twice as large as the crystal's primitive cell and folds its bands. r²SCAN puts the filled 5f levels of neptunium too high and the empty ones too low, so the real gap may be much wider than r²SCAN's, as it was by 1.5 to 2 eV in our tests of three dioxides.", "r²SCAN+rVV10 can choose the wrong magnetic order, or give one to a crystal that really has none."], "caution": "Some of these results are doubtful; see the notes after them.", "values": {"formation_energy_eV_per_atom": -1.063, "energy_above_hull_meV_per_atom": 32, "cohesive_energy_eV_per_atom": 3.71, "band_gap_eV": 0.75, "gap_is_direct": false, "least_direct_gap_eV": 0.78, "density_g_per_cm3": 6.0, "volume_Å3_per_atom": 35.93, "magnetic_order": "antiferromagnetic", "kind_of_order_is_decided_in_this_method": true, "net_moment_μB_per_formula_unit": 0.0, "formation_energy_with_spin_orbit_eV_per_atom": -1.042, "band_gap_with_spin_orbit_eV": 0.73, "dimensions_of_bonding": 2, "is_polar": false, "nearest_neighbours_Å": {"Se–Se": 2.32, "Np–Se": 2.91, "Np–I": 3.1}, "neighbours": {"Np": "4 Se at 2.91 Å and 4 I (2 at 3.10 and 2 at 3.16 Å)", "Se1": "1 Se at 2.32 Å and 2 Np at 2.91 Å", "Se2": "1 Se at 2.32 Å and 2 Np at 2.91 Å", "I": "2 Np at 3.10 and 3.16 Å (99° apart)"}, "shortest_distances_of_other_pairs_Å": {"Np–Np": 3.86}, "lowest_mixture_of_other_formulas": [{"formula": "NpI3", "space_group": "Cmcm", "share_of_atoms": 0.533, "formation_energy_eV_per_atom": -1.425, "structure_is_from": "the Materials Project"}, {"formula": "Np2Se5", "space_group": "P4_2/nmc", "share_of_atoms": 0.233, "formation_energy_eV_per_atom": -1.431, "structure_is_from": "the Materials Project"}, {"formula": "Se", "share_of_atoms": 0.233}], "energy_above_that_mixture_meV_per_atom": 32}, "structure": {"cell": {"a": 7.54, "b": 13.553, "c": 7.564, "beta": 111.61}, "sites": [["Np", "4g", 0, 0.1423, 0], ["Se", "4i", 0.1164, 0, 0.3099], ["Se", "4i", 0.3097, 0, 0.132], ["I", "8j", 0.2428, 0.1932, 0.7496]], "relaxed_in": "r²SCAN+rVV10", "before_relaxation": {"source": "a calculated one from the Alexandria database", "space_group": "C2/m", "cell": {"a": 7.767, "b": 13.238, "c": 8.091, "beta": 107.07}, "sites": [["Np", "4g", 0, 0.1449, 0], ["Se", "4i", 0.0916, 0, 0.2842], ["Se", "4i", 0.2911, 0, 0.1163], ["I", "8j", 0.2455, 0.1973, 0.7641]]}}, "notes_on_the_results": {"notes": ["DFT reaches this structure both by itself and after a learned potential has taken the relaxation's first steps. No distortion of lower symmetry was looked for, except any that an order of spins or orbitals brings, so the crystal may be unstable against one.", "The hull is built from a list of measured and predicted phases of these elements, in the same method. Most of those were relaxed by a learned potential and then loosely by DFT, which in a few left the potential's cell as it was. Where a further search of such a phase's structure and magnetic order ended lower and lowers the hull, that result counts.", "Through its 4 Se and 4 I, Np shares a face with 1 Np, and edges with 2 Np.", "The strongest bonds, judged by their lengths, form layers, and the shortest contact between those is Se–Se at 3.88 Å.", "Another structure of this formula, one from Alexandria in space group P-1, lies 6 meV per atom below the crystal. That structure has a formation energy of −1.068 eV per atom and 35.3 Å³ per atom, and is listed with 10 atoms in its primitive cell. On its own mesh of k-points, that structure's gap is 0.7 eV in r²SCAN+rVV10 (a full calculation may find another magnetic order, and a gap that differs by about 1 eV).", "In its magnetic order, a distortion strains the crystal by up to 0.3% and shifts atoms by up to 0.04 Å, which is averaged out in the structure that is given. Before that averaging, Np has 4 Se (1 at 2.88, 1 at 2.89 and 2 at 2.93 Å).", "Spin–orbit coupling changes the gap by at most a third, and on average narrows the direct gaps by under a third of the least one, so the bands are taken not to be inverted by it. Its band edges weren't searched for again with spin–orbit coupling, so its gap with that may be too wide."]}, "run_times": {"relaxation_and_ground_state": ["The learned potential PET-OMat, first guess at the structure, which DFT may not use (10 atoms): 10 s on 4 vCPUs (Intel Xeon).", "r²SCAN+rVV10 single point, 2 runs (10 atoms, 3×3×3 k-mesh, spin-polarised): 2.8 to 3.7 min each on 4 vCPUs (Intel Xeon).", "r²SCAN+rVV10 single point, 26 runs (spin-polarised): from 36 s (20 atoms, 30 k-points, light settings) to 15 min (20 atoms, 32 k-points, light settings) on 16 vCPUs, summing to 68 min.", "r²SCAN+rVV10 relaxation, 10 runs (spin-polarised): from 42 s (10 atoms, 3×3×3 k-mesh, 2 steps) to 84 min (20 atoms, 90 k-points, 3 steps) on 16 vCPUs, summing to 3.1 h.", "r²SCAN+rVV10 single point with band energies, 4 runs (20 atoms, spin-polarised): from 5.7 min (24 k-points, bands at 16 k-points) to 12 min (90 k-points, bands at 47 k-points) on 16 vCPUs (Intel Xeon), summing to 40 min.", "r²SCAN+rVV10+SOC single point with band energies (20 atoms, 24 k-points, bands at 16 k-points): 41 min on 16 vCPUs (Intel Xeon).", "Together these used 89 vCPU-hours."]}}